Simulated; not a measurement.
{"formula": "Y8Zr", "space_group": "I4/mmm", "property": "Bader charges", "method": {"name": "r²SCAN, with Bader's analysis of the density", "program": "our DFT code", "known_error": "In our tests on over 100 crystals, our DFT code's and VASP's mean charges of an element differed by 0.01 e in the median, and by about 0.3 e at most, in perchlorates, where our DFT code's match a calculation with all the electrons."}, "notes": ["Sites are numbered by element in the order of the structure's list, and are given only where an element's atoms differ by 0.05 e or more.", "A Bader charge is not an oxidation state: in a salt it's usually smaller, and in an alloy it also counts how the atoms share the space.", "Our own script averages the atoms' charges, and gives any maximum of the density on a bond between two like atoms of a non-metal or metalloid to those atoms.", "The remaining notes are on the crystal's structure and ground state.", "r²SCAN can give a metal moments that are too large, or that the real one lacks, and can choose the wrong order."], "caution": "Some of these results are doubtful; see the notes after them.", "structure": {"cell": {"a": 10.607, "c": 5.129}, "sites": [["Y", "8h", 0.3396, 0.3396, 0], ["Y", "8i", 0.3228, 0, 0], ["Zr", "2a", 0, 0, 0]], "relaxed_in": "r²SCAN", "starting_structure": "a calculated one from the Alexandria database"}, "values": {"mean_charges_e": null}, "ground_state": {"method": "r²SCAN", "program": "our DFT code", "energy_above_hull_meV_per_atom": 102, "magnetic_order": "antiferromagnetic"}, "notes_on_the_results": {"notes": ["A run for this analysis departs from the ground state's: a moment differs by 0.40 μB. So one of the two isn't converged, or they are in different states. For that reason its figures, which follow, don't count as the crystal's values.", "Bader charges, in e, as each element's mean: Y +0.36 and Zr −2.46.", "The density has maxima away from the nuclei, whose 0.41 electrons per formula unit belong to no atom.", "Where an element's atoms differ, their charges by site are: Y1 +0.33 and Y2 +0.39.", "The atoms' regions have mean volumes, in Å³, of: Y 29.2 and Zr 50.5."]}, "run_times": {"this_property": ["Our DFT code, r²SCAN single point with Bader charges, 2 runs (9 atoms, 320 k-points, spin-polarised): 82 s to 1.7 min each on 16 vCPUs (AMD EPYC)."]}}